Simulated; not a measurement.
{"reaction": "Al(vinyl)Cl2 → AlCl2 + vinyl", "what": "Loss of vinyl from dichloro(vinyl)aluminium as a radical, in the gas", "ligands": {"vinyl": "vinyl"}, "about": "Each species is calculated as one uncharged molecule in vacuum, in its lowest form found, whatever its form in a real solid, liquid or vapour. Molecules are chosen to fill series, and some have never been made.", "series": ["Loss of vinyl from M(vinyl)Cl2 as a radical, in the gas", "Loss of X from AlCl2X as a radical, in the gas", "Loss of vinyl from Al(vinyl)Z2 as a radical, in the gas"], "method": {"program": "The DFT code, in Gaussian basis sets, with all electrons and scalar relativity (X2C).", "structures": "Shapes, conformers and spins were searched with the learned potential OrbMol-v2. The lowest few of each spin were then relaxed in PBE0-D3(BJ), which also gave the harmonic vibrations. That used x2c-TZVPPall on C and H, and the energies' basis on other atoms.", "energies": "Single points on those structures, each with a search for lower electronic states, in x2c-TZVPPall (quadruple zeta from K on) with added diffuse functions, and with no counterpoise correction. Open shells are unrestricted, and so is a singlet where that lowers it. Each species has the spin that is lowest in ωB97M-V, which is the main method. ωB97M(2) is a double hybrid.", "CCSD(T)": "On restricted Hartree–Fock orbitals, in x2c-TZVPPall, plus MP2's change on going to x2c-QZVPPall with added diffuse functions. Hf to Hg instead have cc-pwCVTZ-PP and cc-pwCVQZ-PP, with core potentials. The valence is correlated, with any shells just under it, and the rest is frozen. It isn't extrapolated to a complete basis.", "thermal_terms": "An ideal gas at 1 bar, of rigid rotors with PBE0-D3(BJ)'s unscaled harmonic vibrations. The entropy of modes under about 100 cm⁻¹ is damped by Grimme's formula. Only one conformer counts, so entropies and free energies of floppy molecules are rough. All the methods share these terms, and the spin–orbit shift.", "charges_and_bond_orders": "Intrinsic charges and spin populations come from the DFT code's own form of intrinsic atomic orbitals, and bond orders are Wiberg–Mayer indices in similar orbitals.", "spin_orbit_coupling": "Only degenerate radicals' first-order lowering is counted, from their PBE0 orbitals, or for a free atom from the DFT code's built-in PBE atom."}, "check_against_measurements": "This reaction counts as unchecked, as the check had too few cases like it. On 36 measured main-group bond enthalpies (nearly all to H, halogens or alkyls, and none of them to Ga or In), ωB97M-V is off by a mean of 10 kJ/mol (3.1%), and passes the marks that were set beforehand.", "check_of_the_search": "Of 139 random reactions that were searched again, with 2.5 times the effort and other random starts, 0 of 263 species and 2 of 32 saddles came out over 4 kJ/mol lower. The largest fall in a barrier was 41 kJ/mol (13%). The reaction enthalpies moved by a mean of 0.1 kJ/mol (0.04%). That leaves out 1 whose repeat hadn't ended.", "products_less_reactants": {"enthalpy_at_298_K_kJ_per_mol": {"ωB97M-V": 390.9, "PBE0-D3(BJ)": 367.1, "r²SCAN-D4": 353.8, "ωB97M(2)": 387.8, "CCSD(T)": 383.7}, "agreement": "The 5 values agree on its sign. They span 37 kJ/mol, or 9% of ωB97M-V's.", "its_parts_kJ_per_mol": {"ωB97M-V electronic energy": 404.2, "spin–orbit shift": 0.0, "PBE0-D3(BJ) zero-point energy": -16.1, "heating to 298 K": 2.8}, "PBE0-D3(BJ)_entropy_at_298_K_J_per_mol_K": 170, "ωB97M-V_Gibbs_energy_at_1_bar_kJ_per_mol": {"298 K": 340, "500 K": 305, "700 K": 270}, "D3(BJ)_dispersion's_part_of_PBE0's_value_kJ_per_mol": 7.3}, "the_broken_bond_in_PBE0-D3(BJ)": {"ligand": "vinyl", "distances_Å": {"Al–C": 1.916}, "bond_order": 0.83, "relaxed_force_constant_N_per_m": 267, "ligand's_intrinsic_charge_e": -0.32, "ligand's_Bader_charge_e": -0.72, "electronic_energy_to_part_the_unrelaxed_fragments_kJ_per_mol": 400, "their_relaxation_afterwards_kJ_per_mol": {"the rest": 0, "the ligand": -20}}, "ceilings_on_the_rate": {"method": "A rough ceiling, as no path was searched: the equilibrium constant, times the rate at which the two products would rejoin if every collision of hard spheres 5 Å across did so, and at most kT/h. A barrier to rejoining, a change of spin or the need to line up makes the real rate lower, perhaps by powers of ten. It's the forward rate alone, in the high-pressure limit, so a small molecule at a reactor's pressure can be far slower, and a surface far faster. The rates aren't checked against measurements, and an error of 10 kJ/mol changes one 8-fold at 300 °C. The methods share their entropies, whose error can be tenfold too, and isn't in the spread.", "200 °C": {"log10_of_the_rate_per_s": {"ωB97M-V": -24.2, "PBE0-D3(BJ)": -21.6, "r²SCAN-D4": -20.1, "ωB97M(2)": -23.9, "CCSD(T)": -23.4}, "spread_across_methods_in_powers_of_ten": 4.1, "in_ωB97M-V": {"set_by": "the products' parting", "ΔH_kJ_per_mol": 390, "log10_of_the_prefactor_of_exp(−ΔH/RT)_per_s": 18.8}}, "300 °C": {"log10_of_the_rate_per_s": {"ωB97M-V": -16.7, "PBE0-D3(BJ)": -14.5, "r²SCAN-D4": -13.3, "ωB97M(2)": -16.4, "CCSD(T)": -16.1}, "spread_across_methods_in_powers_of_ten": 3.4, "in_ωB97M-V": {"set_by": "the products' parting", "ΔH_kJ_per_mol": 389, "log10_of_the_prefactor_of_exp(−ΔH/RT)_per_s": 18.8}}, "400 °C": {"log10_of_the_rate_per_s": {"ωB97M-V": -11.4, "PBE0-D3(BJ)": -9.6, "r²SCAN-D4": -8.6, "ωB97M(2)": -11.2, "CCSD(T)": -10.9}, "spread_across_methods_in_powers_of_ten": 2.9, "in_ωB97M-V": {"set_by": "the products' parting", "ΔH_kJ_per_mol": 388, "log10_of_the_prefactor_of_exp(−ΔH/RT)_per_s": 18.7}}}, "species": [{"species": "Al(vinyl)Cl2", "name": "dichloro(vinyl)aluminium", "formula": "C2H3AlCl2", "spin": "singlet", "starts_relaxed": {"by the learned potential": 32, "by DFT, until clearly higher": 3}, "in_PBE0-D3(BJ)": {"bonds_to_the_centre": [{"ligand": "vinyl", "count": 1, "distances_Å": {"Al–C": 1.916}, "bond_order": 0.83, "relaxed_force_constant_N_per_m": 267, "ligand's_intrinsic_charge_e": -0.32}, {"ligand": "Cl", "count": 2, "distances_Å": {"Al–Cl": 2.085}, "bond_order": 0.96, "relaxed_force_constant_N_per_m": 264, "ligand's_intrinsic_charge_e": -0.36}], "angles_degrees": {"C–Al–Cl": [120, 122], "Cl–Al–Cl": [118]}, "centre's_charge_e": {"intrinsic": 1.05, "Bader": 2.35}, "dipole_moment_D": 2.2, "highest_filled_level_eV": -8.55, "orbital_gap_eV": 6.89, "zero_point_energy_kJ_per_mol": 119.3, "entropy_at_298_K_J_per_mol_K": 353, "strongest_harmonic_infrared_bands_[cm⁻¹,km/mol]": [[468, 42], [601, 186], [698, 114], [1030, 28], [1441, 27]], "atoms_Å": "Al 0.000 0.000 0.000; C 1.612 -1.308 -1.939; C 0.712 -0.342 -1.746; H 1.971 -1.931 -1.125; H 2.032 -1.523 -2.918; H 0.398 0.242 -2.609; Cl -1.407 1.497 0.358; Cl 0.635 -1.154 1.620"}}, {"species": "AlCl2", "name": "aluminium dichloride", "formula": "AlCl2", "spin": "doublet", "⟨S²⟩_in_ωB97M-V": 0.751, "starts_relaxed": {"by the learned potential": 8, "by DFT, until clearly higher": 3}, "in_PBE0-D3(BJ)": {"bonds_to_the_centre": [{"ligand": "Cl", "count": 2, "distances_Å": {"Al–Cl": 2.101}, "bond_order": 1.0, "relaxed_force_constant_N_per_m": 241, "ligand's_intrinsic_charge_e": -0.36}], "angles_degrees": {"Cl–Al–Cl": [119]}, "centre's_charge_e": {"intrinsic": 0.72, "Bader": 1.63}, "centre's_intrinsic_spin_population": 0.83, "dipole_moment_D": 1.49, "highest_filled_level_eV": -6.72, "orbital_gap_eV": 3.38, "zero_point_energy_kJ_per_mol": 7.0, "entropy_at_298_K_J_per_mol_K": 290, "strongest_harmonic_infrared_bands_[cm⁻¹,km/mol]": [[144, 7], [456, 46], [571, 169]], "atoms_Å": "Al 0.000 0.000 0.000; Cl 0.997 0.455 -1.792; Cl 0.917 -1.303 1.369"}}, {"species": "vinyl", "name": "vinyl radical", "formula": "C2H3", "smiles": "[CH]=C", "spin": "doublet", "⟨S²⟩_in_ωB97M-V": 0.762}], "run_times": ["search over shapes, conformers and spins, with the learned potential OrbMol-v2, 3 runs (3 to 8 atoms): 9 to 37 s each on 4 vCPUs (AMD EPYC).", "PBE0-D3(BJ) relaxations and vibrations, in the DFT code, 3 runs (3 to 8 atoms): 19 to 186 s each on 4 vCPUs (AMD EPYC).", "single points in four functionals, with PBE0's charges and bond orders, in the DFT code, 3 runs (3 to 8 atoms): 10 to 65 s each on 4 vCPUs (AMD EPYC).", "CCSD(T) in a triple-zeta basis, and MP2 in a quadruple-zeta one, in the DFT code (8 atoms): 32 s on 8 vCPUs (AMD EPYC).", "CCSD(T) in a triple-zeta basis, and MP2 in a quadruple-zeta one, in the DFT code, 2 runs (3 to 5 atoms): 8 s each on 4 vCPUs (AMD EPYC).", "PBE0-D3(BJ) single points of the two unrelaxed fragments, in the DFT code (3 atoms): 5 s on 4 vCPUs (AMD EPYC)."]}